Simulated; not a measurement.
{"formula": "Sc2CoPtGa4", "space_group": "Amm2", "property": "magnetic ground state among collinear orders", "method": {"name": "r²SCAN", "program": "dft", "known_error": "On metals of V to Ni other than oxides and halides in our tests, it told rightly whether a magnet has a net moment or is an antiferromagnet in 82 of 96, made strong magnets' net moments 14% too large on average, and gave moments to 13 of 22 that have no magnetic order. Its competing phases and elements may have used any of our builds. Put on one zero, their energies agreed within 0.13 meV per atom in nine of ten, but about one magnetic run in fifty ended in another state."}, "notes": ["The moments are spins alone, and a site's is that within a sphere whose radius is about 0.4 of its atom's shortest bond.", "The values with spin–orbit coupling rest on a further run, with no atom moved and the spins started along c. All the others leave it out.", "r²SCAN puts the magnetic metals Cr, Fe and Co too low in energy beside many of their compounds, so one that has been made can seem unstable, most of all where that element is among its competing phases.", "Plain r²SCAN's moments in the antiferromagnetic metals that we tested were about right where the measured ones are large, but 1 to 2 μB too high where those are about 2 μB or less. Plain r²SCAN also gives moments, small or large, to many metals that have no magnetic order."], "caution": "Some of these results are doubtful; see the notes after them.", "structure": {"cell": {"a": 6.539, "b": 4.117, "c": 9.606}, "sites": [["Sc", "2a", 0, 0, 0], ["Sc", "2b", 0.5, 0, 0.1549], ["Co", "2a", 0, 0, 0.2765], ["Pt", "2b", 0.5, 0, 0.8685], ["Ga", "4c", 0.191, 0, 0.7073], ["Ga", "4c", 0.2879, 0, 0.4367]], "relaxed_in": "r²SCAN", "starting_structure": "a calculated one from the Open Quantum Materials Database"}, "values": {"magnetic_order": "antiferromagnetic", "kind_of_order_is_decided_in_this_method": true, "net_moment_μB_per_formula_unit": 0.0, "site_moments_μB": {"Co": [0.6, -0.6]}, "with_spin_orbit": {"sizes_of_spin_moments_μB": {"Co": 0.53}}, "without_it_on_the_same_k_points": {"sizes_of_spin_moments_μB": {"Co": 0.59}}, "list_of_orders": [{"order": "the ground state's order (spins opposed in none of the Co–Co pairs at 4.10 Å and all at 5.21 Å)", "energy_meV_per_magnetic_atom": -6.5}, {"order": "spins opposed in all of the Co–Co pairs at 4.10 Å and half at 5.21 Å", "energy_meV_per_magnetic_atom": -2.9}, {"order": "no moments", "energy_meV_per_magnetic_atom": 0}]}, "ground_state": {"method": "r²SCAN", "program": "dft", "energy_above_hull_meV_per_atom": 43}, "notes_on_the_results": {"notes": ["By their coarse meshes of k-points, the list's energies can be several meV off.", "Spins are parallel out to 4.12 Å, and opposed in all of the Co–Co pairs at 5.23 Å and in none at 6.54 Å. The spins form alternating (001) layers, 4.8 Å apart. Only some starts reach its moments, and DFT often gives such a metal moments that the real one lacks, so this one's may not be real.", "This is the lowest state found from ten collinear starts. The list's distances and energies, per Co, are from rougher runs with fewer k-points, on the structure relaxed from parallel spins. With the two compared states relaxed and with the full k-points, this state lies 5.5 meV per Co below the state without moments."]}}